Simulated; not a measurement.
{"material": "amorphous La₂O₃ on GaN", "family": "amorphous insulators on GaN and silicon carbide", "design": {"channel": "GaN", "host": "La", "guest": null, "share": 0.3, "nitrogen": 0}, "what": "one periodic stack of amorphous La₂O₃ and GaN(0001), with two interfaces", "formula": "Ga120La38H18N120O66", "method": "Quenched from the melt with the learned potential PET-MAD, and partly relaxed in r²SCAN with the channel's inner planes held. The barriers use this stack's line-up, HSE06 edges for the channel, and dielectric-dependent PBE0 edges for the vibrating glass. The channel is two mirrored halves, whose backs are capped with hydrogen and face each other across a gap.", "check_against_measurements": {"summary": "Barriers for holes were compared with 18 photoemission values from three groups, mostly of simple oxides on GaN. A change of insulator within one group's values was 0.63 eV off, against 1.03 eV for predicting no change, but among the metal oxides alone it was hardly better than predicting no change. Barriers for electrons failed the same check (1.6 eV off, no better than no change), and oxynitrides, the interface's own dipole and the other properties are unchecked.", "properties": {"barrier for holes": {"bar": "missed, with an error in a change of 0.63 eV, where 0.5 was allowed and predicting no change gives 1.03", "least_change_taken_as_resolved": "0.65 eV"}}, "failed": {"barrier for electrons": "an error in a change of 1.63 eV, against a bar of 0.50 and 1.60 for predicting no change"}}, "caveats": ["The hybrid's gaps of these glasses can miss those of real films by about 2 eV either way. Silica's is 9.9 eV against a measured 8.9 (Afanas'ev and Stesmans, 2000), and MgO's barriers on GaN are 2.3 eV for holes and 0.1 for electrons, against a measured 1.2 and 2.8 (Supardan and colleagues, 2019)."], "caution": "Some of these results are doubtful; see the notes after them.", "against_photoemission": "In this design's mean, the barrier for holes is 0.65 eV below one group's measured value.", "quench_ps": 13.8, "barriers_ev": {"electrons": 1.982, "holes": -0.07}, "r2scan_gap_at_one_k_point_ev": 1.833, "largest_force_left_ev_angstrom": 0.065, "structure_from_learned_potential": {"lattice_angstrom": [[9.567, 5.524, 0.0], [-9.567, 5.524, 0.0], [0.0, 0.0, 48.336]], "sites_fractional": [["Ga", 0.0027, 0.5079, 0.5812], ["Ga", 0.1688, 0.8308, 0.5721], ["Ga", 0.0048, 0.9943, 0.5798], ["Ga", 0.1685, 0.3296, 0.5821], ["Ga", 0.3394, 0.6702, 0.5818], ["Ga", 0.3301, 0.1634, 0.5825], ["Ga", 0.5003, 0.4986, 0.5728], ["Ga", 0.6731, 0.8374, 0.5823], ["Ga", 0.5058, 0.9977, 0.5839], ["Ga", 0.6687, 0.3344, 0.584], ["Ga", 0.8341, 0.6635, 0.5719], ["Ga", 0.8405, 0.1717, 0.5813], ["N", 0.1729, 0.6664, 0.566], ["N", 0.3375, 0.9997, 0.5682], ["N", 0.1684, 0.1651, 0.567], ["N", 0.3339, 0.5, 0.5674], ["N", 0.5054, 0.8344, 0.5678], ["N", 0.5007, 0.3304, 0.5683], ["N", 0.6684, 0.667, 0.5664], ["N", 0.8393, 0.0018, 0.5677], ["N", 0.668, 0.1678, 0.5691], ["N", 0.8317, 0.4958, 0.5665], ["N", 0.0007, 0.828, 0.5644], ["N", 0.0065, 0.3412, 0.5681], ["Ga", 0.1673, 0.6643, 0.5256], ["Ga", 0.337, 0.0025, 0.5265], ["Ga", 0.1673, 0.1673, 0.527], ["Ga", 0.3306, 0.4997, 0.5263], ["Ga", 0.5006, 0.8341, 0.5275], ["Ga", 0.5005, 0.3306, 0.5266], ["Ga", 0.6664, 0.6687, 0.5249], ["Ga", 0.8339, 0.0008, 0.5273], ["Ga", 0.6669, 0.1663, 0.528], ["Ga", 0.833, 0.4964, 0.5259], ["Ga", 0.0005, 0.8349, 0.524], ["Ga", 0.0008, 0.3337, 0.5274], ["N", 0.0, 0.5, 0.5135], ["N", 0.1667, 0.8333, 0.5135], ["N", 0.0, 0.0, 0.5135], ["N", 0.1667, 0.3333, 0.5135], ["N", 0.3333, 0.6667, 0.5135], ["N", 0.3333, 0.1667, 0.5135], ["N", 0.5, 0.5, 0.5135], ["N", 0.6667, 0.8333, 0.5135], ["N", 0.5, 0.0, 0.5135], ["N", 0.6667, 0.3333, 0.5135], ["N", 0.8333, 0.6667, 0.5135], ["N", 0.8333, 0.1667, 0.5135], ["Ga", 0.0, 0.5, 0.473], ["Ga", 0.1667, 0.8333, 0.473], ["Ga", 0.0, 0.0, 0.473], ["Ga", 0.1667, 0.3333, 0.473], ["Ga", 0.3333, 0.6667, 0.473], ["Ga", 0.3333, 0.1667, 0.473], ["Ga", 0.5, 0.5, 0.473], ["Ga", 0.6667, 0.8333, 0.473], ["Ga", 0.5, 0.0, 0.473], ["Ga", 0.6667, 0.3333, 0.473], ["Ga", 0.8333, 0.6667, 0.473], ["Ga", 0.8333, 0.1667, 0.473], ["N", 0.1667, 0.6667, 0.4598], ["N", 0.3333, 1.0, 0.4598], ["N", 0.1667, 0.1667, 0.4598], ["N", 0.3333, 0.5, 0.4598], ["N", 0.5, 0.8333, 0.4598], ["N", 0.5, 0.3333, 0.4598], ["N", 0.6667, 0.6667, 0.4598], ["N", 0.8333, 1.0, 0.4598], ["N", 0.6667, 0.1667, 0.4598], ["N", 0.8333, 0.5, 0.4598], ["N", 0.0, 0.8333, 0.4598], ["N", 1.0, 0.3333, 0.4598], ["Ga", 0.1667, 0.6667, 0.4193], ["Ga", 0.3333, 1.0, 0.4193], ["Ga", 0.1667, 0.1667, 0.4193], ["Ga", 0.3333, 0.5, 0.4193], ["Ga", 0.5, 0.8333, 0.4193], ["Ga", 0.5, 0.3333, 0.4193], ["Ga", 0.6667, 0.6667, 0.4193], ["Ga", 0.8333, 1.0, 0.4193], ["Ga", 0.6667, 0.1667, 0.4193], ["Ga", 0.8333, 0.5, 0.4193], ["Ga", 0.0, 0.8333, 0.4193], ["Ga", 1.0, 0.3333, 0.4193], ["N", 0.0, 0.5, 0.406], ["N", 0.1667, 0.8333, 0.406], ["N", 0.0, 0.0, 0.406], ["N", 0.1667, 0.3333, 0.406], ["N", 0.3333, 0.6667, 0.406], ["N", 0.3333, 0.1667, 0.406], ["N", 0.5, 0.5, 0.406], ["N", 0.6667, 0.8333, 0.406], ["N", 0.5, 0.0, 0.406], ["N", 0.6667, 0.3333, 0.406], ["N", 0.8333, 0.6667, 0.406], ["N", 0.8333, 0.1667, 0.406], ["Ga", 0.0, 0.5, 0.3655], ["Ga", 0.1667, 0.8333, 0.3655], ["Ga", 0.0, 0.0, 0.3655], ["Ga", 0.1667, 0.3333, 0.3655], ["Ga", 0.3333, 0.6667, 0.3655], ["Ga", 0.3333, 0.1667, 0.3655], ["Ga", 0.5, 0.5, 0.3655], ["Ga", 0.6667, 0.8333, 0.3655], ["Ga", 0.5, 0.0, 0.3655], ["Ga", 0.6667, 0.3333, 0.3655], ["Ga", 0.8333, 0.6667, 0.3655], ["Ga", 0.8333, 0.1667, 0.3655], ["N", 0.1667, 0.6667, 0.3523], ["N", 0.3333, 1.0, 0.3523], ["N", 0.1667, 0.1667, 0.3523], ["N", 0.3333, 0.5, 0.3523], ["N", 0.5, 0.8333, 0.3523], ["N", 0.5, 0.3333, 0.3523], ["N", 0.6667, 0.6667, 0.3523], ["N", 0.8333, 1.0, 0.3523], ["N", 0.6667, 0.1667, 0.3523], ["N", 0.8333, 0.5, 0.3523], ["N", 0.0, 0.8333, 0.3523], ["N", 1.0, 0.3333, 0.3523], ["H", 0.3333, 1.0, 0.3312], ["H", 0.1667, 0.1667, 0.3312], ["H", 0.3333, 0.5, 0.3312], ["H", 0.5, 0.8333, 0.3312], ["H", 0.6667, 0.6667, 0.3312], ["H", 0.6667, 0.1667, 0.3312], ["H", 0.8333, 0.5, 0.3312], ["H", 0.0, 0.8333, 0.3312], ["H", 1.0, 0.3333, 0.3312], ["Ga", 0.9994, 0.5004, 0.9989], ["Ga", 0.1699, 0.833, 0.0087], ["Ga", 0.997, 0.0023, 0.0112], ["Ga", 0.1762, 0.3335, 1.0], ["Ga", 0.3322, 0.6625, 0.9979], ["Ga", 0.3232, 0.1527, 0.0005], ["Ga", 0.5012, 0.5024, 0.9983], ["Ga", 0.6637, 0.8351, 0.0009], ["Ga", 0.5051, 0.0006, 0.998], ["Ga", 0.6638, 0.3317, 0.9957], ["Ga", 0.8291, 0.6694, 0.9981], ["Ga", 0.8447, 0.175, 0.9976], ["N", 0.1658, 0.6644, 0.0136], ["N", 0.3385, 0.9978, 0.0146], ["N", 0.1671, 0.1651, 0.0155], ["N", 0.3376, 0.5025, 0.0133], ["N", 0.4947, 0.8314, 0.013], ["N", 0.4938, 0.3271, 0.0109], ["N", 0.6667, 0.6686, 0.0133], ["N", 0.831, 0.0035, 0.0144], ["N", 0.6723, 0.1698, 0.0111], ["N", 0.83, 0.5012, 0.0113], ["N", 0.0009, 0.834, 0.0134], ["N", 0.0086, 0.3383, 0.0127], ["Ga", 0.1669, 0.6631, 0.0545], ["Ga", 0.337, 0.0022, 0.055], ["Ga", 0.1701, 0.1702, 0.0557], ["Ga", 0.3349, 0.5011, 0.0534], ["Ga", 0.4981, 0.8328, 0.0532], ["Ga", 0.5006, 0.3337, 0.0524], ["Ga", 0.666, 0.6663, 0.0534], ["Ga", 0.8291, 0.0008, 0.0551], ["Ga", 0.6677, 0.168, 0.0523], ["Ga", 0.8322, 0.4991, 0.0524], ["Ga", 0.9981, 0.8303, 0.0558], ["Ga", 0.001, 0.3336, 0.0531], ["N", 0.0, 0.5, 0.067], ["N", 0.1667, 0.8333, 0.067], ["N", 0.0, 0.0, 0.067], ["N", 0.1667, 0.3333, 0.067], ["N", 0.3333, 0.6667, 0.067], ["N", 0.3333, 0.1667, 0.067], ["N", 0.5, 0.5, 0.067], ["N", 0.6667, 0.8333, 0.067], ["N", 0.5, 0.0, 0.067], ["N", 0.6667, 0.3333, 0.067], ["N", 0.8333, 0.6667, 0.067], ["N", 0.8333, 0.1667, 0.067], ["Ga", 0.0, 0.5, 0.1075], ["Ga", 0.1667, 0.8333, 0.1075], ["Ga", 0.0, 0.0, 0.1075], ["Ga", 0.1667, 0.3333, 0.1075], ["Ga", 0.3333, 0.6667, 0.1075], ["Ga", 0.3333, 0.1667, 0.1075], ["Ga", 0.5, 0.5, 0.1075], ["Ga", 0.6667, 0.8333, 0.1075], ["Ga", 0.5, 0.0, 0.1075], ["Ga", 0.6667, 0.3333, 0.1075], ["Ga", 0.8333, 0.6667, 0.1075], ["Ga", 0.8333, 0.1667, 0.1075], ["N", 0.1667, 0.6667, 0.1207], ["N", 0.3333, 1.0, 0.1207], ["N", 0.1667, 0.1667, 0.1207], ["N", 0.3333, 0.5, 0.1207], ["N", 0.5, 0.8333, 0.1207], ["N", 0.5, 0.3333, 0.1207], ["N", 0.6667, 0.6667, 0.1207], ["N", 0.8333, 1.0, 0.1207], ["N", 0.6667, 0.1667, 0.1207], ["N", 0.8333, 0.5, 0.1207], ["N", 0.0, 0.8333, 0.1207], ["N", 1.0, 0.3333, 0.1207], ["Ga", 0.1667, 0.6667, 0.1612], ["Ga", 0.3333, 1.0, 0.1612], ["Ga", 0.1667, 0.1667, 0.1612], ["Ga", 0.3333, 0.5, 0.1612], ["Ga", 0.5, 0.8333, 0.1612], ["Ga", 0.5, 0.3333, 0.1612], ["Ga", 0.6667, 0.6667, 0.1612], ["Ga", 0.8333, 1.0, 0.1612], ["Ga", 0.6667, 0.1667, 0.1612], ["Ga", 0.8333, 0.5, 0.1612], ["Ga", 0.0, 0.8333, 0.1612], ["Ga", 1.0, 0.3333, 0.1612], ["N", 0.0, 0.5, 0.1744], ["N", 0.1667, 0.8333, 0.1744], ["N", 0.0, 0.0, 0.1744], ["N", 0.1667, 0.3333, 0.1744], ["N", 0.3333, 0.6667, 0.1744], ["N", 0.3333, 0.1667, 0.1744], ["N", 0.5, 0.5, 0.1744], ["N", 0.6667, 0.8333, 0.1744], ["N", 0.5, 0.0, 0.1744], ["N", 0.6667, 0.3333, 0.1744], ["N", 0.8333, 0.6667, 0.1744], ["N", 0.8333, 0.1667, 0.1744], ["Ga", 0.0, 0.5, 0.2149], ["Ga", 0.1667, 0.8333, 0.2149], ["Ga", 0.0, 0.0, 0.2149], ["Ga", 0.1667, 0.3333, 0.2149], ["Ga", 0.3333, 0.6667, 0.2149], ["Ga", 0.3333, 0.1667, 0.2149], ["Ga", 0.5, 0.5, 0.2149], ["Ga", 0.6667, 0.8333, 0.2149], ["Ga", 0.5, 0.0, 0.2149], ["Ga", 0.6667, 0.3333, 0.2149], ["Ga", 0.8333, 0.6667, 0.2149], ["Ga", 0.8333, 0.1667, 0.2149], ["N", 0.1667, 0.6667, 0.2282], ["N", 0.3333, 1.0, 0.2282], ["N", 0.1667, 0.1667, 0.2282], ["N", 0.3333, 0.5, 0.2282], ["N", 0.5, 0.8333, 0.2282], ["N", 0.5, 0.3333, 0.2282], ["N", 0.6667, 0.6667, 0.2282], ["N", 0.8333, 1.0, 0.2282], ["N", 0.6667, 0.1667, 0.2282], ["N", 0.8333, 0.5, 0.2282], ["N", 0.0, 0.8333, 0.2282], ["N", 1.0, 0.3333, 0.2282], ["H", 0.3333, 1.0, 0.2493], ["H", 0.1667, 0.1667, 0.2493], ["H", 0.3333, 0.5, 0.2493], ["H", 0.5, 0.8333, 0.2493], ["H", 0.6667, 0.6667, 0.2493], ["H", 0.6667, 0.1667, 0.2493], ["H", 0.8333, 0.5, 0.2493], ["H", 0.0, 0.8333, 0.2493], ["H", 1.0, 0.3333, 0.2493], ["La", 0.0473, 0.6677, 0.7837], ["O", 0.6601, 0.327, 0.8468], ["O", 0.4868, 0.8804, 0.8367], ["La", 0.0969, 0.0231, 0.8196], ["La", 0.8554, 0.5812, 0.6509], ["La", 0.9222, 0.4259, 0.7182], ["La", 0.723, 0.4081, 0.7966], ["O", 0.0135, 0.5714, 0.6165], ["O", 0.4428, 0.5091, 0.8496], ["O", 0.644, 0.8907, 0.7864], ["O", 0.0572, 0.1919, 0.8428], ["O", 0.7883, 0.1998, 0.8116], ["O", 0.093, 0.9434, 0.8625], ["O", 0.1108, 0.1511, 0.9097], ["O", 0.5547, 0.748, 0.7057], ["O", 0.1204, 0.3956, 0.7315], ["La", 0.6998, 0.1891, 0.6494], ["La", 0.4645, 0.1299, 0.8579], ["La", 0.327, 0.7102, 0.7144], ["O", 0.6675, 0.7933, 0.8686], ["O", 0.2647, 0.5359, 0.7928], ["La", 0.2659, 0.3003, 0.8745], ["O", 0.5162, 0.8289, 0.915], ["La", 0.7982, 0.7896, 0.776], ["O", 0.9715, 0.4782, 0.8972], ["La", 0.4184, 0.2897, 0.941], ["La", 0.4015, 0.3263, 0.6537], ["O", 0.2378, 0.0385, 0.7254], ["La", 0.5251, 0.7765, 0.6513], ["O", 0.5038, 0.9853, 0.622], ["La", 0.4748, 0.1218, 0.7114], ["O", 0.8259, 0.8186, 0.7244], ["O", 0.7805, 0.1233, 0.8781], ["O", 0.3438, 0.1961, 0.8298], ["La", 0.0281, 0.8102, 0.7143], ["O", 0.5474, 0.229, 0.7695], ["La", 0.2047, 0.2426, 0.7204], ["O", 0.7583, 0.0089, 0.6678], ["O", 0.8376, 0.9295, 0.9218], ["La", 0.9249, 0.0066, 0.8802], ["O", 0.8641, 0.1887, 0.6188], ["O", 0.668, 0.8658, 0.9643], ["La", 0.6945, 0.6188, 0.8514], ["O", 0.9058, 0.4013, 0.6675], ["La", 0.8779, 0.3446, 0.857], ["La", 0.4041, 0.7845, 0.7937], ["La", 0.9771, 0.0818, 0.6426], ["O", 0.0848, 0.8052, 0.9244], ["O", 0.4346, 0.3424, 0.7063], ["La", 0.1196, 0.4076, 0.9361], ["O", 0.2715, 0.0851, 0.9643], ["O", 0.3976, 0.8988, 0.6842], ["O", 0.0056, 0.5107, 0.9612], ["O", 0.6863, 0.3645, 0.6213], ["La", 0.6993, 0.0511, 0.9329], ["O", 0.2773, 0.7933, 0.8862], ["O", 0.9357, 0.5642, 0.8281], ["O", 0.3335, 0.1519, 0.6197], ["O", 0.0426, 0.8825, 0.776], ["La", 0.4212, 0.7044, 0.8741], ["O", 0.6825, 0.8154, 0.6186], ["La", 0.0502, 0.3117, 0.7774], ["O", 0.5204, 0.5132, 0.9603], ["La", 0.1309, 0.4797, 0.6437], ["La", 0.8509, 0.534, 0.9334], ["O", 0.6225, 0.5592, 0.802], ["O", 0.2243, 0.2289, 0.7745], ["O", 0.3002, 0.6426, 0.9606], ["La", 0.6387, 0.7111, 0.9316], ["La", 0.7212, 0.98, 0.8328], ["O", 0.4264, 0.2377, 0.8935], ["O", 0.8364, 0.5743, 0.6997], ["O", 0.8927, 0.108, 0.7527], ["La", 0.3093, 0.0518, 0.7717], ["La", 0.2904, 0.9482, 0.6463], ["O", 0.3323, 0.6631, 0.6193], ["La", 0.0373, 0.9609, 0.9444], ["O", 0.8336, 0.6051, 0.766], ["O", 0.067, 0.796, 0.6674], ["O", 0.109, 0.671, 0.7342], ["La", 0.0547, 0.7273, 0.8769], ["O", 0.8455, 0.715, 0.9611], ["O", 0.2165, 0.3148, 0.964], ["O", 0.2555, 0.8702, 0.802], ["La", 0.7452, 0.9706, 0.7131], ["O", 0.8921, 0.3859, 0.7666], ["O", 0.6511, 0.3378, 0.9573], ["La", 0.3138, 0.8242, 0.9352], ["O", 0.8528, 0.8646, 0.8234], ["O", 0.1783, 0.3204, 0.6198], ["La", 0.3872, 0.4152, 0.8051], ["O", 0.498, 0.0042, 0.9601], ["O", 0.2918, 0.483, 0.9013], ["La", 0.6904, 0.1161, 0.7669], ["O", 0.2991, 0.5878, 0.6754], ["O", 0.4455, 0.9365, 0.7509], ["O", 0.1608, 0.1933, 0.6742], ["O", 0.8, 0.6346, 0.8941], ["O", 0.7098, 0.1828, 0.7154], ["O", 0.8852, 0.1889, 0.9605], ["La", 0.6303, 0.5771, 0.7088], ["O", 0.6124, 0.5553, 0.6625], ["O", 0.0241, 0.9509, 0.6151], ["O", 0.4733, 0.1678, 0.6661]]}, "structure_after_r2scan": {"lattice_angstrom": [[9.567, 5.524, 0.0], [-9.567, 5.524, 0.0], [0.0, 0.0, 48.336]], "sites_fractional": [["Ga", 0.001, 0.5098, 0.5817], ["Ga", 0.1667, 0.8311, 0.5731], ["Ga", 0.0045, 0.9976, 0.5804], ["Ga", 0.1694, 0.3317, 0.5821], ["Ga", 0.3363, 0.6682, 0.5822], ["Ga", 0.3275, 0.1639, 0.5827], ["Ga", 0.4992, 0.4988, 0.5739], ["Ga", 0.6718, 0.8388, 0.5836], ["Ga", 0.5007, 0.9972, 0.5844], ["Ga", 0.6664, 0.3351, 0.5839], ["Ga", 0.8349, 0.6659, 0.5733], ["Ga", 0.8381, 0.172, 0.5828], ["N", 0.1708, 0.6671, 0.5661], ["N", 0.335, 0.0001, 0.5679], ["N", 0.1666, 0.1662, 0.5666], ["N", 0.3342, 0.5011, 0.5668], ["N", 0.5037, 0.8344, 0.5683], ["N", 0.4988, 0.3307, 0.568], ["N", 0.6679, 0.6684, 0.5672], ["N", 0.8375, 0.0034, 0.5681], ["N", 0.6663, 0.1676, 0.5694], ["N", 0.8306, 0.4974, 0.5665], ["N", 0.0002, 0.8302, 0.5644], ["N", 0.0042, 0.3414, 0.5688], ["Ga", 0.1673, 0.6647, 0.5261], ["Ga", 0.3365, 0.0023, 0.5269], ["Ga", 0.1669, 0.1672, 0.5271], ["Ga", 0.331, 0.4999, 0.5265], ["Ga", 0.5006, 0.8342, 0.5282], ["Ga", 0.5001, 0.3309, 0.527], ["Ga", 0.6664, 0.6689, 0.5257], ["Ga", 0.8336, 0.0012, 0.5279], ["Ga", 0.6668, 0.1661, 0.5286], ["Ga", 0.8329, 0.4971, 0.5263], ["Ga", 0.0004, 0.8348, 0.5245], ["Ga", 0.0003, 0.3337, 0.5281], ["N", 0.0, 0.5, 0.5135], ["N", 0.1667, 0.8333, 0.5135], ["N", 0.0, 0.0, 0.5135], ["N", 0.1667, 0.3333, 0.5135], ["N", 0.3333, 0.6667, 0.5135], ["N", 0.3333, 0.1667, 0.5135], ["N", 0.5, 0.5, 0.5135], ["N", 0.6667, 0.8333, 0.5135], ["N", 0.5, 0.0, 0.5135], ["N", 0.6667, 0.3333, 0.5135], ["N", 0.8333, 0.6667, 0.5135], ["N", 0.8333, 0.1667, 0.5135], ["Ga", 0.0, 0.5, 0.473], ["Ga", 0.1667, 0.8333, 0.473], ["Ga", 0.0, 0.0, 0.473], ["Ga", 0.1667, 0.3333, 0.473], ["Ga", 0.3333, 0.6667, 0.473], ["Ga", 0.3333, 0.1667, 0.473], ["Ga", 0.5, 0.5, 0.473], ["Ga", 0.6667, 0.8333, 0.473], ["Ga", 0.5, 0.0, 0.473], ["Ga", 0.6667, 0.3333, 0.473], ["Ga", 0.8333, 0.6667, 0.473], ["Ga", 0.8333, 0.1667, 0.473], ["N", 0.1667, 0.6667, 0.4598], ["N", 0.3333, 1.0, 0.4598], ["N", 0.1667, 0.1667, 0.4598], ["N", 0.3333, 0.5, 0.4598], ["N", 0.5, 0.8333, 0.4598], ["N", 0.5, 0.3333, 0.4598], ["N", 0.6667, 0.6667, 0.4598], ["N", 0.8333, 1.0, 0.4598], ["N", 0.6667, 0.1667, 0.4598], ["N", 0.8333, 0.5, 0.4598], ["N", 0.0, 0.8333, 0.4598], ["N", 1.0, 0.3333, 0.4598], ["Ga", 0.1667, 0.6667, 0.4193], ["Ga", 0.3333, 1.0, 0.4193], ["Ga", 0.1667, 0.1667, 0.4193], ["Ga", 0.3333, 0.5, 0.4193], ["Ga", 0.5, 0.8333, 0.4193], ["Ga", 0.5, 0.3333, 0.4193], ["Ga", 0.6667, 0.6667, 0.4193], ["Ga", 0.8333, 1.0, 0.4193], ["Ga", 0.6667, 0.1667, 0.4193], ["Ga", 0.8333, 0.5, 0.4193], ["Ga", 0.0, 0.8333, 0.4193], ["Ga", 1.0, 0.3333, 0.4193], ["N", 0.0, 0.5, 0.406], ["N", 0.1667, 0.8333, 0.406], ["N", 0.0, 0.0, 0.406], ["N", 0.1667, 0.3333, 0.406], ["N", 0.3333, 0.6667, 0.406], ["N", 0.3333, 0.1667, 0.406], ["N", 0.5, 0.5, 0.406], ["N", 0.6667, 0.8333, 0.406], ["N", 0.5, 0.0, 0.406], ["N", 0.6667, 0.3333, 0.406], ["N", 0.8333, 0.6667, 0.406], ["N", 0.8333, 0.1667, 0.406], ["Ga", 0.0, 0.5, 0.3655], ["Ga", 0.1667, 0.8333, 0.3655], ["Ga", 0.0, 0.0, 0.3655], ["Ga", 0.1667, 0.3333, 0.3655], ["Ga", 0.3333, 0.6667, 0.3655], ["Ga", 0.3333, 0.1667, 0.3655], ["Ga", 0.5, 0.5, 0.3655], ["Ga", 0.6667, 0.8333, 0.3655], ["Ga", 0.5, 0.0, 0.3655], ["Ga", 0.6667, 0.3333, 0.3655], ["Ga", 0.8333, 0.6667, 0.3655], ["Ga", 0.8333, 0.1667, 0.3655], ["N", 0.1667, 0.6667, 0.3523], ["N", 0.3333, 1.0, 0.3523], ["N", 0.1667, 0.1667, 0.3523], ["N", 0.3333, 0.5, 0.3523], ["N", 0.5, 0.8333, 0.3523], ["N", 0.5, 0.3333, 0.3523], ["N", 0.6667, 0.6667, 0.3523], ["N", 0.8333, 1.0, 0.3523], ["N", 0.6667, 0.1667, 0.3523], ["N", 0.8333, 0.5, 0.3523], ["N", 0.0, 0.8333, 0.3523], ["N", 1.0, 0.3333, 0.3523], ["H", 0.3333, 1.0, 0.3312], ["H", 0.1667, 0.1667, 0.3312], ["H", 0.3333, 0.5, 0.3312], ["H", 0.5, 0.8333, 0.3312], ["H", 0.6667, 0.6667, 0.3312], ["H", 0.6667, 0.1667, 0.3312], ["H", 0.8333, 0.5, 0.3312], ["H", 0.0, 0.8333, 0.3312], ["H", 1.0, 0.3333, 0.3312], ["Ga", 0.9964, 0.5009, 0.9979], ["Ga", 0.1673, 0.8339, 0.0078], ["Ga", 0.9964, 0.0024, 0.0102], ["Ga", 0.1743, 0.3345, 0.9998], ["Ga", 0.3305, 0.6637, 0.9977], ["Ga", 0.3174, 0.1501, 0.0003], ["Ga", 0.4986, 0.5011, 0.9975], ["Ga", 0.6603, 0.8341, 0.0001], ["Ga", 0.5001, 0.999, 0.998], ["Ga", 0.6616, 0.3302, 0.9955], ["Ga", 0.8268, 0.671, 0.9983], ["Ga", 0.8415, 0.1737, 0.9976], ["N", 0.1624, 0.6647, 0.0134], ["N", 0.3355, 0.9979, 0.0149], ["N", 0.1646, 0.1662, 0.0157], ["N", 0.3365, 0.5031, 0.0133], ["N", 0.4924, 0.8318, 0.0134], ["N", 0.4906, 0.3252, 0.0107], ["N", 0.6631, 0.6679, 0.0132], ["N", 0.8296, 0.0021, 0.014], ["N", 0.6692, 0.1682, 0.0112], ["N", 0.8271, 0.5011, 0.0112], ["N", 0.9986, 0.8337, 0.0142], ["N", 0.0061, 0.3388, 0.0125], ["Ga", 0.1665, 0.6633, 0.0539], ["Ga", 0.3365, 0.0018, 0.0548], ["Ga", 0.1694, 0.17, 0.0554], ["Ga", 0.335, 0.5013, 0.053], ["Ga", 0.4978, 0.8329, 0.053], ["Ga", 0.5, 0.3334, 0.0519], ["Ga", 0.6652, 0.6662, 0.0531], ["Ga", 0.829, 0.0006, 0.0546], ["Ga", 0.6671, 0.1676, 0.052], ["Ga", 0.8317, 0.4991, 0.0521], ["Ga", 0.998, 0.8306, 0.0555], ["Ga", 0.0009, 0.3341, 0.0527], ["N", 0.0, 0.5, 0.067], ["N", 0.1667, 0.8333, 0.067], ["N", 0.0, 0.0, 0.067], ["N", 0.1667, 0.3333, 0.067], ["N", 0.3333, 0.6667, 0.067], ["N", 0.3333, 0.1667, 0.067], ["N", 0.5, 0.5, 0.067], ["N", 0.6667, 0.8333, 0.067], ["N", 0.5, 0.0, 0.067], ["N", 0.6667, 0.3333, 0.067], ["N", 0.8333, 0.6667, 0.067], ["N", 0.8333, 0.1667, 0.067], ["Ga", 0.0, 0.5, 0.1075], ["Ga", 0.1667, 0.8333, 0.1075], ["Ga", 0.0, 0.0, 0.1075], ["Ga", 0.1667, 0.3333, 0.1075], ["Ga", 0.3333, 0.6667, 0.1075], ["Ga", 0.3333, 0.1667, 0.1075], ["Ga", 0.5, 0.5, 0.1075], ["Ga", 0.6667, 0.8333, 0.1075], ["Ga", 0.5, 0.0, 0.1075], ["Ga", 0.6667, 0.3333, 0.1075], ["Ga", 0.8333, 0.6667, 0.1075], ["Ga", 0.8333, 0.1667, 0.1075], ["N", 0.1667, 0.6667, 0.1207], ["N", 0.3333, 1.0, 0.1207], ["N", 0.1667, 0.1667, 0.1207], ["N", 0.3333, 0.5, 0.1207], ["N", 0.5, 0.8333, 0.1207], ["N", 0.5, 0.3333, 0.1207], ["N", 0.6667, 0.6667, 0.1207], ["N", 0.8333, 1.0, 0.1207], ["N", 0.6667, 0.1667, 0.1207], ["N", 0.8333, 0.5, 0.1207], ["N", 0.0, 0.8333, 0.1207], ["N", 1.0, 0.3333, 0.1207], ["Ga", 0.1667, 0.6667, 0.1612], ["Ga", 0.3333, 1.0, 0.1612], ["Ga", 0.1667, 0.1667, 0.1612], ["Ga", 0.3333, 0.5, 0.1612], ["Ga", 0.5, 0.8333, 0.1612], ["Ga", 0.5, 0.3333, 0.1612], ["Ga", 0.6667, 0.6667, 0.1612], ["Ga", 0.8333, 1.0, 0.1612], ["Ga", 0.6667, 0.1667, 0.1612], ["Ga", 0.8333, 0.5, 0.1612], ["Ga", 0.0, 0.8333, 0.1612], ["Ga", 1.0, 0.3333, 0.1612], ["N", 0.0, 0.5, 0.1744], ["N", 0.1667, 0.8333, 0.1744], ["N", 0.0, 0.0, 0.1744], ["N", 0.1667, 0.3333, 0.1744], ["N", 0.3333, 0.6667, 0.1744], ["N", 0.3333, 0.1667, 0.1744], ["N", 0.5, 0.5, 0.1744], ["N", 0.6667, 0.8333, 0.1744], ["N", 0.5, 0.0, 0.1744], ["N", 0.6667, 0.3333, 0.1744], ["N", 0.8333, 0.6667, 0.1744], ["N", 0.8333, 0.1667, 0.1744], ["Ga", 0.0, 0.5, 0.2149], ["Ga", 0.1667, 0.8333, 0.2149], ["Ga", 0.0, 0.0, 0.2149], ["Ga", 0.1667, 0.3333, 0.2149], ["Ga", 0.3333, 0.6667, 0.2149], ["Ga", 0.3333, 0.1667, 0.2149], ["Ga", 0.5, 0.5, 0.2149], ["Ga", 0.6667, 0.8333, 0.2149], ["Ga", 0.5, 0.0, 0.2149], ["Ga", 0.6667, 0.3333, 0.2149], ["Ga", 0.8333, 0.6667, 0.2149], ["Ga", 0.8333, 0.1667, 0.2149], ["N", 0.1667, 0.6667, 0.2282], ["N", 0.3333, 1.0, 0.2282], ["N", 0.1667, 0.1667, 0.2282], ["N", 0.3333, 0.5, 0.2282], ["N", 0.5, 0.8333, 0.2282], ["N", 0.5, 0.3333, 0.2282], ["N", 0.6667, 0.6667, 0.2282], ["N", 0.8333, 1.0, 0.2282], ["N", 0.6667, 0.1667, 0.2282], ["N", 0.8333, 0.5, 0.2282], ["N", 0.0, 0.8333, 0.2282], ["N", 1.0, 0.3333, 0.2282], ["H", 0.3333, 1.0, 0.2493], ["H", 0.1667, 0.1667, 0.2493], ["H", 0.3333, 0.5, 0.2493], ["H", 0.5, 0.8333, 0.2493], ["H", 0.6667, 0.6667, 0.2493], ["H", 0.6667, 0.1667, 0.2493], ["H", 0.8333, 0.5, 0.2493], ["H", 0.0, 0.8333, 0.2493], ["H", 1.0, 0.3333, 0.2493], ["La", 0.0068, 0.6771, 0.7838], ["O", 0.6133, 0.2785, 0.8427], ["O", 0.4577, 0.9015, 0.8364], ["La", 0.0631, 0.0278, 0.82], ["La", 0.8397, 0.5798, 0.651], ["La", 0.8838, 0.4233, 0.7189], ["La", 0.6771, 0.4133, 0.797], ["O", 0.0063, 0.5729, 0.6169], ["O", 0.4209, 0.522, 0.8504], ["O", 0.607, 0.902, 0.7858], ["O", 0.041, 0.2068, 0.8443], ["O", 0.7959, 0.2081, 0.8092], ["O", 0.0546, 0.9459, 0.8639], ["O", 0.0825, 0.1774, 0.9099], ["O", 0.5086, 0.7354, 0.7083], ["O", 0.0985, 0.4241, 0.7307], ["La", 0.6681, 0.1827, 0.6508], ["La", 0.402, 0.0892, 0.8557], ["La", 0.275, 0.6893, 0.7153], ["O", 0.6395, 0.8075, 0.8681], ["O", 0.2242, 0.5495, 0.7951], ["La", 0.2516, 0.3081, 0.8747], ["O", 0.4926, 0.8307, 0.9149], ["La", 0.7572, 0.7915, 0.7757], ["O", 0.945, 0.4994, 0.8938], ["La", 0.4173, 0.2802, 0.941], ["La", 0.3557, 0.3187, 0.6543], ["O", 0.1894, 0.0457, 0.7263], ["La", 0.498, 0.7482, 0.6524], ["O", 0.4855, 0.9849, 0.6221], ["La", 0.426, 0.1172, 0.7118], ["O", 0.7875, 0.8201, 0.7236], ["O", 0.7568, 0.1361, 0.8815], ["O", 0.3062, 0.2017, 0.8296], ["La", 0.9934, 0.8155, 0.7144], ["O", 0.5101, 0.2353, 0.7694], ["La", 0.1535, 0.2472, 0.7207], ["O", 0.7099, 0.9924, 0.6688], ["O", 0.819, 0.927, 0.9211], ["La", 0.9001, 0.0308, 0.8801], ["O", 0.8537, 0.1836, 0.6206], ["O", 0.6525, 0.8643, 0.9642], ["La", 0.6734, 0.6381, 0.8513], ["O", 0.8797, 0.3996, 0.6677], ["La", 0.8353, 0.3437, 0.8567], ["La", 0.3642, 0.8003, 0.7939], ["La", 0.9196, 0.0357, 0.6446], ["O", 0.0602, 0.7954, 0.9227], ["O", 0.3878, 0.3413, 0.7056], ["La", 0.1061, 0.3961, 0.9357], ["O", 0.2515, 0.0749, 0.9651], ["O", 0.3363, 0.8923, 0.6874], ["O", 0.9955, 0.5094, 0.9604], ["O", 0.6783, 0.3669, 0.6208], ["La", 0.6818, 0.0509, 0.9335], ["O", 0.2699, 0.8298, 0.8838], ["O", 0.8818, 0.5723, 0.8291], ["O", 0.3195, 0.1498, 0.6194], ["O", 0.0023, 0.8867, 0.7762], ["La", 0.3972, 0.7138, 0.8733], ["O", 0.6859, 0.8256, 0.6202], ["La", 0.0105, 0.3217, 0.7799], ["O", 0.5204, 0.509, 0.9599], ["La", 0.0987, 0.4514, 0.6442], ["La", 0.84, 0.544, 0.9329], ["O", 0.5829, 0.5665, 0.8015], ["O", 0.184, 0.2409, 0.775], ["O", 0.2946, 0.6454, 0.961], ["La", 0.6147, 0.706, 0.9296], ["La", 0.6909, 0.9897, 0.8316], ["O", 0.3874, 0.2156, 0.8953], ["O", 0.7984, 0.5714, 0.698], ["O", 0.8637, 0.1328, 0.7485], ["La", 0.2718, 0.0649, 0.7724], ["La", 0.2622, 0.9416, 0.6465], ["O", 0.3201, 0.6508, 0.6189], ["La", 0.0214, 0.9621, 0.9408], ["O", 0.7939, 0.6104, 0.7657], ["O", 0.0254, 0.8054, 0.6663], ["O", 0.0672, 0.6747, 0.7354], ["La", 0.0401, 0.7356, 0.8749], ["O", 0.845, 0.7254, 0.9621], ["O", 0.2134, 0.3159, 0.9641], ["O", 0.2173, 0.8908, 0.8067], ["La", 0.6971, 0.9655, 0.7146], ["O", 0.8488, 0.3926, 0.767], ["O", 0.6479, 0.3306, 0.9574], ["La", 0.295, 0.8199, 0.935], ["O", 0.817, 0.8735, 0.8225], ["O", 0.1899, 0.3317, 0.619], ["La", 0.347, 0.4257, 0.8061], ["O", 0.479, 0.0026, 0.9605], ["O", 0.2732, 0.4983, 0.9011], ["La", 0.6569, 0.1283, 0.7664], ["O", 0.2604, 0.5827, 0.6747], ["O", 0.3995, 0.9443, 0.7539], ["O", 0.1038, 0.2015, 0.6733], ["O", 0.7324, 0.6172, 0.8977], ["O", 0.6646, 0.1805, 0.7147], ["O", 0.8754, 0.184, 0.9607], ["La", 0.5911, 0.572, 0.7086], ["O", 0.5529, 0.5595, 0.6618], ["O", 0.0145, 0.9474, 0.6153], ["O", 0.4441, 0.1645, 0.6662]]}, "definitions": "The barrier for holes is the channel's valence edge less the insulator's, and that for electrons is the insulator's conduction edge less the channel's. By our own rule, the glass's valence edge passes over one filled level for every 20 anions, which in oxides usually puts it 0.2 to 0.7 eV under the highest, and with nitrogen can put it further. Its conduction edge passes over up to as many empty levels that are spread over fewer than ten atoms.", "notes_on_the_results": {"known_limit": "Against 12 measured cases on GaN and SiC, ten of this method's conduction edges were within about 0.8 eV, as often high as low. MgO's was about 3 eV too low, and that of an oxide of Al and Ti 1.5 eV too high. So a change in the barrier for electrons between insulators was no better than predicting none. "}, "run_times": ["r²SCAN and HSE06 on the channel's crystal (4 atoms): 11 s on 16 vCPUs (Intel Xeon).", "melt, quench and vibrations of the glass with PET-MAD, 6 runs (90 atoms): 837 to 2,904 s each on 4 vCPUs (AMD EPYC, Intel Xeon).", "r²SCAN relaxation of the glass in the DFT code, 6 runs (90 atoms): 275 to 450 s each on 16 vCPUs (AMD EPYC, Intel Xeon).", "levels of the glass in the DFT code, once with HSE06 and twice with dielectric-dependent PBE0, 6 runs (90 atoms): 260 to 976 s each on 16 vCPUs (AMD EPYC, Intel Xeon).", "melt and quench of the insulator on the channel with PET-MAD, 10 runs (272 atoms): 720 to 1,676 s each on 16 vCPUs (AMD EPYC, Intel Xeon).", "r²SCAN relaxation of the stack in the DFT code, 10 runs (362 atoms): 580 to 2,329 s each on 16 vCPUs (AMD EPYC, Intel Xeon)."]}